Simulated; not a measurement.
{"title": "A matched pair for the selective deposition of Al₂O₃: AlEt₃, with SiMe₃(NMe₂) as the inhibitor, on Ru(0001) and on SiO₂", "precursor": "AlEt₃ [triethylaluminium]", "inhibitor": "SiMe₃(NMe₂) [(dimethylamino)trimethylsilane]", "co-reactant": "H₂O [water]", "series": ["Selective deposition: AlEt₃ [triethylaluminium], after SiMe₃(NMe₂) [(dimethylamino)trimethylsilane], on two surfaces. The first is each member in turn, and the second is amorphous SiO₂ with 4.1 OH per nm²", "Selective deposition: each precursor, after SiMe₃(NMe₂) [(dimethylamino)trimethylsilane], on two surfaces. The first is bare Ru(0001), and the second is amorphous SiO₂ with 4.1 OH per nm²"], "method": "Plane-wave PAW DFT, on periodic slabs. Learned potentials quenched any glass and proposed the poses and paths, and r²SCAN+rVV10 refined the lowest, so it gives the structures, bond lengths and charges. The other functionals' energies are single points on those structures, with hybrids only where the slab has a gap. A lower pose or path may exist, and only a few sorts of first reaction were searched. On a layer those were up to three sorts at what is left of the surface, and one attack on the inhibitor.", "known_errors": "Such calculations failed our test of whether they predict a measured selectivity. A kinetic rule, which we fixed beforehand, turned their energies into a call of growth on one surface, on the other, or with no selectivity. It was right for 22 of 50 published cases (44%), where always saying “no selectivity” is right for 25. Of the 25 selective cases it got 6 and had 3 backwards, and it called 9 of the other 25 selective. Where all the functionals agreed it was right for 19 of 38. On 24 further cases it got 11, as does that same guess. This tests the slabs, the energies and that rule together, and says nothing of any one energy's accuracy. The simpler comparisons of rates that are given here weren't tested themselves, and neither they nor the methods' agreement should be read as a forecast of whether or where a film grows. Each surface is one small, ideal patch, which is taken to stay as it is. A rate is that of the most reactive site that was found, however scarce, so a face with few such sites can seem as reactive as one with many. Steps, grain boundaries, dirt, later reactions, the precursor's decomposition in the gas and the growth of nuclei are left out, so a ratio of first steps' rates isn't a film's selectivity. This method's transition states missed our check against measurements: r²SCAN+rVV10 put 18 of 19, mostly of small molecules on silicon and metals, lower against the gas than experiments do, and was off by 0.38 eV on average (76% of their mean size, or 3.7 decades in a rate at 250 °C), and rev-vdW-DF2 by 0.30 eV (59%). A second check judged r²SCAN+rVV10's mean errors by pass marks that we fixed beforehand. Its measurements are mostly of small molecules, and its desorptions mostly of weakly bound ones, near 200 K. The 55 free-energy barriers to desorption from metals were 22% off, mostly too high, which passes, but is no better than guessing one value for all (rev-vdW-DF2 was 30% off, mostly too low, and misses). Without Au and Ag r²SCAN+rVV10's error is 32%, which would miss. The 31 on bare oxides and graphite were 18% off, which passes (rev-vdW-DF2 was 29% off, and misses). The 20 prefactors of desorption were 1.5 decades off, mostly too high, which only just passes, but is no better than guessing one value for all. The 16 free-energy barriers to a first reaction on metals were 26% off, mostly too low, which misses (rev-vdW-DF2 was 26% off, mostly too low, and misses). The 14 free-energy barriers to a layer's decomposition on metals were 51% off, mostly too high, which misses, and is no better than guessing one value for all (rev-vdW-DF2 was 50% off, and misses). The worst was four times too high, in a perfect layer that left its fragments no free site, and 3 more layers gave no value. The 10 chances that a precursor reacts at a collision were 4.2 decades off, too high in 8, which misses, and is no better than guessing one value for all (rev-vdW-DF2 was 4.0 decades off, too high in 8, and misses). About half of those references are our estimates from the dose that saturates a face, whereas the calculation is for its best site. The 12 chances that H₂ or CH₄ reacts at a collision with a metal were 1.6 decades off, too high in 12, which passes (rev-vdW-DF2 was 1.0 decades off, too high in 10, and passes). The 43 full layers' densities were 27% off, which misses. On metals the outcome was right for 42 of 43 molecules that react on heating, and 18 of 27 that leave whole, which misses. Another 5 of its slowest cases hadn't ended. No rate was checked for a precursor of Mo, Ru or Hf, on a native oxide, or for any precursor on a layer. The SiO₂ slab isn't in its lowest form. The values here count from the slab as it was prepared, unless they say otherwise.", "definitions": "Energies are electronic ones, in eV, with no zero-point term. A binding energy, a top and a reaction energy count from the surface and the molecule apart, and are negative where they lie lower. A reaction's top is its highest saddle, or what stands in for one, and its products may lie higher still. Its barrier is that top above the whole molecule's bound state, as it's given. No barrier was searched between that state and the gas or a path's start, so the desorption barrier is taken as the binding's size. A reaction's values are those of the site where its path was followed, and its product may lie lower at another. A table of the fastest reaction's rates takes each method's own fastest at each temperature. But on a layer each reaction's way in from the gas was followed too, and gives the top where it's the harder step. A layer's loss counts from the intact layer, with any co-reactant apart. It's that of one of the better-held molecules, so a weaker one may go sooner, and the last ones later. A method that has no value for it is given r²SCAN+rVV10's in the fates. Those and the uptakes are a freshly dosed layer's, before any co-reactant. A star marks what is bound to the surface, and ·H a molecule or ligand that has taken up a hydrogen.", "rates": {"about": "Rates are by transition-state theory, from each named method's energies on r²SCAN+rVV10's structures, with a value for each temperature. The spread is the range of the methods' logarithms. rev-vdW-DF2 and optB88-vdW are close kin, so their agreement shows little. Gases are ideal, with their translation, rigid rotation, symmetry number and spin. Calculated vibrations are r²SCAN+rVV10's harmonic ones, of the whole molecule and of the surface's light atoms that it engages. A small imaginary one counts as real, and any under 50 cm⁻¹ is raised to that. Estimated vibrations come from a rule of ours, which turns a gas's rigid motions into soft vibrations and is fitted to calculated ones, so their prefactors are only typical ones. On 919 calculated states, most of them outside that fit, it misses the free energy's thermal part by 12% on average (about 13-fold in a rate at 280 °C), and by far more with bulky ligands, so it's shifted to match a like calculated state where there is one. For a bulky precursor that is bonded or reacting on an insulator's layer, that shift instead comes from fits of ours to how tightly its structure is held, made on about 4,000 calculated states. With each face left out in turn, they miss those states' thermal part by 5% on average (about threefold in a rate at 250 °C). They're less sure in the most crowded states, and at a top that is no saddle. On a conductor's layer the same fits are used, and are less sure, since they were made on insulators. They're corrected there by half of their mean miss on the clean face, for that precursor or else for others. Every site is taken to cover 0.2 nm², to match the calculated one, to ignore its neighbours and to trap each molecule that strikes it while it's empty. Desorption follows from that by detailed balance. “At once” marks a constant over kT/h, about 10¹³ s⁻¹, where this theory fails and no spread is given. A reaction's rate is how fast an unreacted site is converted for good, if that were its only reaction. A product can fall back until its by-product leaves, or until a further step uses it up, which is assumed to take a second. Only the time that a site spends unreacted is counted, so a rate can exceed that step's. A reaction with no barrier, whose product lies below the bound molecule, is taken straight from the gas, with no wait as that molecule, so its rate is an upper limit. A layer's group that leaves as a molecule counts as lost only once it's in the gas. An H atom that splits off an arriving molecule on a metal is assumed not to return. The rate includes the wait for a molecule, so it can't exceed the collisions, and methods that all reach that limit may still differ on the barrier. Tunnelling, other conformers and a weakly bound molecule's free gliding are left out, so the spread isn't the whole error. These are single steps on an ideal face, and not rates of growth.", "celsius": [150, 250, 350], "pressures_Pa": {"precursor": 10, "inhibitor": 100, "co-reactant": 100}}, "surfaces": {"Ru(0001)": {"is": "bare Ru(0001)", "work_function_eV": {"r²SCAN+rVV10": 5.15}}, "SiO₂": {"is": "amorphous SiO₂ with 4.1 OH per nm²", "note": "This is one patch of 1.5 nm² of one glass, whose sites differ from each other and from other patches'. It has strained small rings, and hollows about 5 Å deep.", "slab's_band_edges_from_the_vacuum_eV": {"r²SCAN+rVV10": {"highest_filled": -8.15, "lowest_empty": -1.93}, "HSE06-D3(BJ)": {"highest_filled": -9.09, "lowest_empty": -1.75}}}}, "precursor_on_the_clean_surfaces": {"Ru(0001)": {"whole_molecule": {"held_by": "3 bonds between its Al and the face's Ru and 2 bonds between its C and the face's Ru", "shortest_distances_Å": {"its Al to the face's Ru": 2.51, "its C to the face's Ru": 2.24}, "its_most_stretched_bond": "Al–C, by 19%", "bader_charge_of_the_bound_molecule_e": 0.54, "binding_energy_eV": {"r²SCAN+rVV10": -2.96, "rev-vdW-DF2": -2.44, "optB88-vdW": -2.32, "spread": "0.64 eV (22%)"}, "vibrations": "calculated", "desorption": {"log10_prefactor_per_second_at_250_C": 19.5, "log10_rate_constant_per_second": {"r²SCAN+rVV10": [-15.7, -9.0, -4.4], "rev-vdW-DF2": [-9.5, -4.0, -0.2], "optB88-vdW": [-8.1, -2.8, 0.8], "spread": [7.6, 6.2, 5.2]}}}, "fastest_reaction_by_r²SCAN+rVV10_at_250_C": {"equation": "AlEt₃ → AlEt₂* + Et*", "doubts": ["Some of these results are doubtful; see the notes after them."], "sort": "scission of its Al–Et bond", "bader_charge_of_the_gas's_atoms_at_its_end_e": 0.58, "reaction_energy_eV": {"r²SCAN+rVV10": -3.29, "rev-vdW-DF2": -2.8, "optB88-vdW": -2.54, "spread": "0.75 eV (23%)"}, "vibrations": "calculated", "notes_on_the_results": {"doubts": ["No barrier was found on the path to its product, so its rate is an upper limit.", "In its product's settled form a further bond (Al–C) is 42% longer than in the gas, and so has all but parted.", "Its reaction energy is that of a lower form of the product, to which no way was calculated."]}}, "other_reactions": [{"equation": "AlEt₃ → AlC₄H₉* + C₂H₅* + H*, in which further bonds part too", "doubts": ["Some of these results are doubtful; see the notes after them."], "r²SCAN+rVV10": {"reaction_energy_eV": -3.78}, "notes_on_the_results": {"doubts": ["No path was found.", "Bonds other than its own changed too, and the energies include that.", "On its path the molecule comes near its periodic image, so the values include that contact."]}}]}, "SiO₂": {"cell": "1.45 nm², 101 atoms before the gas, 1×1 k-points and 540 eV", "whole_molecule": {"held_by": "1 bond between its Al and the face's O", "shortest_distances_Å": {"its Al to the face's O": 1.97}, "bader_charge_of_the_bound_molecule_e": 0.06, "binding_energy_eV": {"r²SCAN+rVV10": -1.25, "rev-vdW-DF2": -1.03, "optB88-vdW": -1.23, "HSE06-D3(BJ)": -1.24, "ωB97M-V": -1.19, "spread": "0.22 eV (18%)"}, "vibrations": "calculated", "desorption": {"log10_prefactor_per_second_at_250_C": 19.8, "log10_rate_constant_per_second": {"r²SCAN+rVV10": [6.0, 8.6, 10.4], "rev-vdW-DF2": [8.5, 10.7, 12.1], "optB88-vdW": [6.2, 8.8, 10.6], "HSE06-D3(BJ)": [6.1, 8.7, 10.5], "ωB97M-V": [6.7, 9.2, 10.9], "spread": [2.5, 2.1, 1.7]}}}, "fastest_reaction_by_r²SCAN+rVV10_at_250_C": {"equation": "O–H* + AlEt₃ → O–AlEt₂* + C₂H₆", "sort": "exchange of its Et with the face's O–H", "lengths_at_its_top_Å": {"O–H, parting": 1.13, "Al–C, parting": 2.09, "H–C, forming": 1.54, "Al–O, forming": 2.93}, "reaction_energy_with_the_by_product_in_the_gas_eV": {"r²SCAN+rVV10": -2.68, "rev-vdW-DF2": -2.56, "optB88-vdW": -2.77, "HSE06-D3(BJ)": -2.71, "ωB97M-V": -2.66, "spread": "0.21 eV (8%)"}, "the_same_with_the_product_settled_to_a_lower_form_which_the_rates_do_not_use_eV": {"r²SCAN+rVV10": -2.95, "rev-vdW-DF2": -2.71, "optB88-vdW": -2.92, "HSE06-D3(BJ)": -2.88, "ωB97M-V": -2.91, "spread": "0.24 eV (8%)"}, "desorption_barrier_of_the_by_product_eV": {"r²SCAN+rVV10": 0.27, "rev-vdW-DF2": 0.23, "optB88-vdW": 0.3, "HSE06-D3(BJ)": 0.27, "ωB97M-V": 0.26, "spread": "0.07 eV (26%)"}, "vibrations": "calculated", "log10_prefactor_per_second_at_250_C": 13.3}}}, "inhibitor_on_the_clean_surfaces": {"Ru(0001)": {"whole_molecule": {"held_by": "1 bond between its N and the face's Ru", "shortest_distances_Å": {"its N to the face's Ru": 2.35}, "its_most_stretched_bond": "Si–N, by 5%", "bader_charge_of_the_bound_molecule_e": 0.03, "binding_energy_eV": {"r²SCAN+rVV10": -1.45, "rev-vdW-DF2": -1.1, "optB88-vdW": -1.15, "spread": "0.35 eV (24%)"}, "vibrations": "calculated", "desorption": {"log10_prefactor_per_second_at_250_C": 18.7, "log10_rate_constant_per_second": {"r²SCAN+rVV10": [1.7, 5.0, 7.2], "rev-vdW-DF2": [5.9, 8.4, 10.0], "optB88-vdW": [5.3, 7.9, 9.6], "spread": [4.2, 3.4, 2.8]}}}, "fastest_reaction_by_r²SCAN+rVV10_at_250_C": {"equation": "SiMe₃(NMe₂) → C₅H₁₄NSi* + H*, by C–H scission", "doubts": ["Some of these results are doubtful; see the notes after them."], "sort": "scission of one of its C–H bonds", "lengths_at_its_top_Å": {"C–H, parting": 1.45}, "bader_charge_of_the_gas's_atoms_at_its_end_e": -0.6, "reaction_energy_eV": {"r²SCAN+rVV10": -2.25, "rev-vdW-DF2": -1.81, "optB88-vdW": -1.68, "spread": "0.57 eV (25%)"}, "vibrations": "calculated", "log10_prefactor_per_second_at_250_C": 12.0, "notes_on_the_results": {"doubts": ["Its reaction energy is that of a lower form of the product, to which no way was calculated."]}}, "other_reactions": [{"equation": "SiMe₃(NMe₂) → SiMe₃* + NMe₂*", "doubts": ["Some of these results are doubtful; see the notes after them."], "r²SCAN+rVV10": {"reaction_energy_eV": -2.14}, "notes_on_the_results": {"doubts": ["No path was found.", "On its path the molecule comes near its periodic image, so the values include that contact.", "Its reaction energy is that of a lower form of the product, to which no way was calculated."]}}]}, "SiO₂": {"cell": "1.45 nm², 101 atoms before the gas, 1×1 k-points and 540 eV", "whole_molecule": {"held_by": "1 hydrogen bond between its N and the face's H", "shortest_distances_Å": {"its N to the face's H": 1.61}, "its_most_stretched_bond": "Si–N, by 3%", "bader_charge_of_the_bound_molecule_e": 0.12, "binding_energy_eV": {"r²SCAN+rVV10": -1.08, "rev-vdW-DF2": -1.06, "optB88-vdW": -1.3, "HSE06-D3(BJ)": -1.18, "ωB97M-V": -1.06, "spread": "0.24 eV (22%)"}, "vibrations": "calculated", "desorption": {"log10_prefactor_per_second_at_250_C": 18.4, "log10_rate_constant_per_second": {"r²SCAN+rVV10": [6.5, 8.8, 10.3], "rev-vdW-DF2": [6.8, 9.0, 10.5], "optB88-vdW": [4.0, 6.7, 8.6], "HSE06-D3(BJ)": [5.4, 7.9, 9.6], "ωB97M-V": [6.9, 9.1, 10.6], "spread": [2.9, 2.4, 2.0]}}}, "fastest_reaction_by_r²SCAN+rVV10_at_250_C": {"equation": "O–H* + SiMe₃(NMe₂) → O–SiMe₃* + HNMe₂", "doubts": ["Some of these results are doubtful; see the notes after them."], "sort": "exchange of its NMe₂ with the face's O–H", "lengths_at_its_top_Å": {"O–H, parting": 2.16, "H–N, forming": 1.02, "Si–O, forming": 1.93}, "reaction_energy_with_the_by_product_in_the_gas_eV": {"r²SCAN+rVV10": -0.99, "rev-vdW-DF2": -0.92, "optB88-vdW": -1.02, "HSE06-D3(BJ)": -1.01, "ωB97M-V": -1.0, "spread": "0.10 eV (10%)"}, "desorption_barrier_of_the_by_product_eV": {"r²SCAN+rVV10": 0.51, "rev-vdW-DF2": 0.47, "optB88-vdW": 0.66, "HSE06-D3(BJ)": 0.54, "ωB97M-V": 0.54, "spread": "0.19 eV (37%)"}, "vibrations": "calculated", "log10_prefactor_per_second_at_250_C": 12.1, "notes_on_the_results": {"doubts": ["An approximate top stands in for its transition state, so its rate is rough.", "Its top is a saddle that a separate search of ours found, and wasn't converged again here."]}}}}, "inhibitor_layers": {"Ru(0001)": {"form": "a layer of SiC₅H₁₄N from SiMe₃(NMe₂), held by C–Ru and N–Ru bonds (SiMe₃(NMe₂) → SiC₅H₁₄N* + ½ H₂)", "molecules_in_the_cell": 3, "molecules_per_nm2": 1.9, "height_Å": 5.4, "bonds_to_the_face": {"C–Ru": {"for_each_molecule": 3.0, "mean_Å": 2.33}, "N–Ru": {"for_each_molecule": 1.0, "mean_Å": 2.34}}, "share_of_the_face_hidden_from_above": 0.8, "widest_opening_from_above_Å": 1.8, "widest_opening_with_one_missing_Å": 7.6, "energy_of_adding_the_first_eV": {"r²SCAN+rVV10": -1.65, "rev-vdW-DF2": -1.35, "optB88-vdW": -1.29, "spread": "0.36 eV (22%)"}, "loss_by_heat": {"equation": "C₅H₁₄NSi* → CH₂* + C₄H₁₂NSi*", "doubts": ["Only the scission of one of each molecule's Si–C bonds was searched. Its other bonds may part far sooner.", "Some of these results are doubtful; see the notes after them."], "reaction_energy_eV": {"r²SCAN+rVV10": -0.73, "rev-vdW-DF2": -0.68, "optB88-vdW": -0.59, "spread": "0.14 eV (19%)"}, "vibrations": "calculated and estimated", "log10_rate_of_crossing_its_top_per_molecule_per_second": {"r²SCAN+rVV10": [10.1, 10.6, 11.0], "rev-vdW-DF2": [10.3, 10.8, 11.1], "optB88-vdW": [9.4, 10.1, 10.5], "spread": [0.9, 0.7, 0.6]}, "notes_on_the_results": {"doubts": ["By r²SCAN+rVV10 at 250 °C its product mostly falls back, so its rate of crossing is an upper limit on its decomposing by this path.", "Another proposed path, which might be lower, came to nothing in DFT.", "In C₅H₁₄NSi* → CH₂* + C₄H₁₂NSi* nothing was followed to the gas. Its products were reached by no joined path, and may still lie far above their lowest places. So the molecule may decompose nearly as fast as it crosses that top.", "Its reaction energy is that of a lower form of the product, to which no way was calculated."]}}, "loss_by_H₂O": {"equation": "C₅H₁₄NSi* + H₂O → SiMe₃(NMe₂) + OH*", "doubts": ["Some of these results are doubtful; see the notes after them."], "reaction_energy_with_the_by_product_in_the_gas_eV": {"r²SCAN+rVV10": 0.86, "rev-vdW-DF2": 0.68, "optB88-vdW": 0.64, "spread": "0.22 eV (26%)"}, "the_same_with_the_product_settled_to_a_lower_form_which_the_rates_do_not_use_eV": {"r²SCAN+rVV10": 0.73, "rev-vdW-DF2": 0.61, "optB88-vdW": 0.6, "spread": "0.13 eV (18%)"}, "vibrations": "calculated", "log10_rate_per_molecule_per_second": {"r²SCAN+rVV10": [-1.7, -0.8, -0.2], "rev-vdW-DF2": [-3.2, -2.1, -1.3], "optB88-vdW": [-2.2, -1.3, -0.6], "spread": [1.5, 1.3, 1.1]}, "notes_on_the_results": {"doubts": ["The layer is crowded, in that its weakest molecule gains 0.4 eV less than a lone one in r²SCAN+rVV10. Any one molecule's loss can relieve that, so a fast loss may only thin the layer."]}}}, "SiO₂": {"form": "a layer of SiC₃H₉ from SiMe₃(NMe₂), held by Si–O bonds, in place of some of the face's H (SiMe₃(NMe₂) + H* → SiC₃H₉* + C₂H₇N)", "molecules_in_the_cell": 4, "molecules_per_nm2": 2.8, "height_Å": 3.1, "bonds_to_the_face": {"Si–O": {"for_each_molecule": 1.0, "mean_Å": 1.67}}, "share_of_the_face_hidden_from_above": 0.79, "widest_opening_from_above_Å": 3.2, "widest_opening_with_one_missing_Å": 5.1, "face's_protons_left_in_the_cell": {"O–H": 2}, "energy_of_adding_the_first_eV": {"r²SCAN+rVV10": -1.06, "rev-vdW-DF2": -0.97, "optB88-vdW": -1.11, "HSE06-D3(BJ)": -1.12, "ωB97M-V": -1.06, "spread": "0.15 eV (14%)"}, "loss_by_heat": {"equation": "C₃H₉OSi* + H* → C₃H₁₀OSi", "doubts": ["Some of these results are doubtful; see the notes after them."], "reaction_energy_with_the_by_product_in_the_gas_eV": {"r²SCAN+rVV10": 2.16, "rev-vdW-DF2": 1.95, "optB88-vdW": 2.21, "HSE06-D3(BJ)": 2.31, "ωB97M-V": 2.17, "spread": "0.36 eV (17%)"}, "vibrations": "calculated and estimated", "log10_rate_per_molecule_per_second": {"r²SCAN+rVV10": [-5.6, -1.4, 1.1], "rev-vdW-DF2": [-3.7, -0.4, 1.9], "optB88-vdW": [-6.0, -1.5, 1.2], "HSE06-D3(BJ)": [-7.2, -2.5, 0.2], "ωB97M-V": [-5.7, -1.7, 0.8], "spread": [3.5, 2.1, 1.7]}, "notes_on_the_results": {"doubts": ["Its top has no imaginary vibration among the atoms that were moved, so it's very flat, or needs more of the face to move.", "A path with a saddle 0.28 eV lower was passed over, for its poorer product or its other stages.", "The step C₃H₉OSi* + H* → C₃H₁₀OSi uses up a cell's 2 remaining acidic H, so by itself it can take at most 2 of its 4 molecules, and only thins the layer.", "The layer is crowded, in that its weakest molecule gains 0.4 eV less than a lone one in r²SCAN+rVV10. Any one molecule's loss can relieve that, so a fast loss may only thin the layer."]}}, "loss_by_H₂O": {"equation": "C₃H₉Si* + H₂O → C₃H₁₀OSi + H*", "doubts": ["Some of these results are doubtful; see the notes after them."], "reaction_energy_with_the_by_product_in_the_gas_eV": {"rev-vdW-DF2": 0.29, "optB88-vdW": 0.51, "HSE06-D3(BJ)": 0.46, "ωB97M-V": 0.45}, "vibrations": "calculated", "log10_rate_per_molecule_per_second": {"rev-vdW-DF2": [-12.5, -9.8], "HSE06-D3(BJ)": [-14.0, -11.0, -9.0], "ωB97M-V": [-13.4, -10.5, -8.6]}, "notes_on_the_results": {"doubts": ["The layer is crowded, in that its weakest molecule gains 0.4 eV less than a lone one in r²SCAN+rVV10. Any one molecule's loss can relieve that, so a fast loss may only thin the layer."]}}}}, "precursor_on_a_full_layer": {"Ru(0001)": {"note": "These take the layer as given, though r²SCAN+rVV10 doesn't show it to stay at 150 or 250 or 350 °C.", "cell": "1.57 nm², with 163 atoms in the slab and its layer, 2×2 k-points and a cutoff of 510 eV", "doubts": ["Some of these results are doubtful; see the notes after them."], "not_searched": ["The clean face's reaction AlEt₃ → AlC₄H₉* + C₂H₅* + H*, in which further bonds part too wasn't searched here.", "The products of an attack at the N that anchors the inhibitor, with a ligand going to the face's Ru didn't keep their bonds as DFT relaxed them."], "whole_molecule": {"held_by": "bonding of its Al to an inhibitor's N", "shortest_distances_Å": {"its Al to an inhibitor's N": 2.1}, "height_of_its_Al_above_the_undisturbed_layer's_highest_heavy_atom_Å": 1.3, "bader_charge_of_the_bound_molecule_e": 0.0, "binding_energy_eV": {"r²SCAN+rVV10": -0.87, "rev-vdW-DF2": -0.71, "optB88-vdW": -0.98, "spread": "0.27 eV (31%)"}, "vibrations": "estimated", "desorption": {"log10_prefactor_per_second_at_250_C": 19.3, "log10_rate_constant_per_second": {"r²SCAN+rVV10": [9.6, 11.5, 12.7], "rev-vdW-DF2": [11.5, 13.0, "at once"], "optB88-vdW": [8.3, 10.4, 11.8], "spread": [3.2, 2.6, null]}}}, "notes_on_the_results": {"doubts": ["The search moved inhibitors by up to 2.7 Å across the face, and the energies include that. No barrier to those moves was calculated, so the layer may block more than this shows."]}}, "SiO₂": {"note": "These take the layer as given, though r²SCAN+rVV10 doesn't show it to stay at 350 °C.", "cell": "1.45 nm², with 149 atoms in the slab and its layer, 1×1 k-points and a cutoff of 540 eV", "whole_molecule": {"held_by": "no bond or hydrogen bond, going by distances", "shortest_distances_Å": {"its Al to an inhibitor's C": 2.63}, "height_of_its_Al_above_the_undisturbed_layer's_highest_heavy_atom_Å": 0.9, "bader_charge_of_the_bound_molecule_e": 0.0, "binding_energy_eV": {"r²SCAN+rVV10": -0.7, "rev-vdW-DF2": -0.59, "optB88-vdW": -0.87, "HSE06-D3(BJ)": -0.75, "ωB97M-V": -0.79, "spread": "0.28 eV (40%)"}, "vibrations": "estimated", "desorption": {"log10_prefactor_per_second_at_250_C": 17.5, "log10_rate_constant_per_second": {"r²SCAN+rVV10": [10.5, 11.9, 12.8], "rev-vdW-DF2": [11.8, 13.0, "at once"], "optB88-vdW": [8.4, 10.2, 11.4], "HSE06-D3(BJ)": [9.9, 11.4, 12.3], "ωB97M-V": [9.4, 11.0, 12.0], "spread": [3.4, 2.8, null]}}}, "fastest_reaction_by_r²SCAN+rVV10_at_250_C": {"equation": "O–H* + AlEt₃ → O–AlEt₂* + C₂H₆", "sort": "exchange of its Et with the face's O–H", "lengths_at_its_top_Å": {"O–H, parting": 1.16, "Al–C, parting": 2.11, "H–C, forming": 1.48, "Al–O, forming": 2.43}, "reaction_energy_with_the_by_product_in_the_gas_eV": {"r²SCAN+rVV10": -2.02, "rev-vdW-DF2": -1.76, "optB88-vdW": -2.04, "HSE06-D3(BJ)": -1.94, "ωB97M-V": -2.14, "spread": "0.38 eV (19%)"}, "desorption_barrier_of_the_by_product_eV": {"r²SCAN+rVV10": 0.13, "rev-vdW-DF2": 0.13, "optB88-vdW": 0.21, "HSE06-D3(BJ)": 0.15, "ωB97M-V": 0.15, "spread": "0.08 eV (62%)"}, "vibrations": "calculated and estimated", "log10_prefactor_per_second_at_250_C": 9.9}, "other_reactions": [{"equation": "O–[C₃H₉Si]* + AlEt₃ → O–AlEt₂* + [C₃H₉Si]Et, where the inhibitor's group is in square brackets", "r²SCAN+rVV10": {"reaction_energy_with_the_by_product_in_the_gas_eV": -1.38}}]}}, "precursor_on_a_layer_with_one_molecule_missing": {"Ru(0001)": {"note": "These take the layer as given, though r²SCAN+rVV10 doesn't show it to stay at 150 or 250 or 350 °C.", "cell": "1.57 nm², with 142 atoms in the slab and its layer, 2×2 k-points and a cutoff of 510 eV", "not_searched": ["No further reaction was searched, since in the learned potential the precursor reacts freely with the face itself."], "whole_molecule": {"held_by": "bonding of its Al to the face's Ru and bonding of its C to the face's Ru", "shortest_distances_Å": {"its Al to the face's Ru": 2.51}, "height_of_its_Al_above_the_undisturbed_layer's_highest_heavy_atom_Å": -2.6, "bader_charge_of_the_bound_molecule_e": 0.39, "binding_energy_eV": {"r²SCAN+rVV10": -2.51, "rev-vdW-DF2": -2.03, "optB88-vdW": -2.11, "spread": "0.48 eV (19%)"}, "vibrations": "estimated", "desorption": {"log10_prefactor_per_second_at_250_C": 20.5, "log10_rate_constant_per_second": {"r²SCAN+rVV10": [-8.4, -2.9, 0.8], "rev-vdW-DF2": [-2.7, 1.7, 4.7], "optB88-vdW": [-3.7, 0.9, 4.0], "spread": [5.7, 4.6, 3.9]}}}, "fastest_reaction_by_r²SCAN+rVV10_at_250_C": {"equation": "AlEt₃ → AlEt₂* + Et*, where the product has changes beyond this equation (1 more C₂H₅ parted from the Al)", "doubts": ["Some of these results are doubtful; see the notes after them."], "sort": "scission of its Al–Et bond", "lengths_at_its_top_Å": {"Al–C, parting": 3.43}, "reaction_energy_eV": {"r²SCAN+rVV10": -2.75, "rev-vdW-DF2": -2.28, "optB88-vdW": -2.34, "spread": "0.47 eV (17%)"}, "vibrations": "estimated", "log10_prefactor_per_second_at_250_C": 13.0, "notes_on_the_results": {"doubts": ["By r²SCAN+rVV10 at 250 °C its product mostly falls back, so its rate rests on the assumed further step, and would be higher if that is quicker, as when its parts move apart on the metal or one of them desorbs.", "Other bonds changed too, or an inhibitor was pushed up, and the energies include that."]}}}, "SiO₂": {"note": "These take the layer as given, though r²SCAN+rVV10 doesn't show it to stay at 350 °C.", "cell": "1.45 nm², with 137 atoms in the slab and its layer, 1×1 k-points and a cutoff of 540 eV", "whole_molecule": {"held_by": "bonding of its Al to the face's O", "shortest_distances_Å": {"its Al to the face's O": 2.05}, "height_of_its_Al_above_the_undisturbed_layer's_highest_heavy_atom_Å": -0.2, "bader_charge_of_the_bound_molecule_e": 0.03, "binding_energy_eV": {"r²SCAN+rVV10": -1.08, "rev-vdW-DF2": -0.89, "optB88-vdW": -1.2, "HSE06-D3(BJ)": -1.07, "ωB97M-V": -1.15, "spread": "0.31 eV (29%)"}, "vibrations": "estimated", "desorption": {"log10_prefactor_per_second_at_250_C": 19.1, "log10_rate_constant_per_second": {"r²SCAN+rVV10": [7.7, 9.9, 11.4], "rev-vdW-DF2": [10.0, 11.7, 12.9], "optB88-vdW": [6.3, 8.7, 10.4], "HSE06-D3(BJ)": [7.9, 10.0, 11.5], "ωB97M-V": [6.9, 9.3, 10.8], "spread": [3.7, 3.0, 2.5]}}}, "fastest_reaction_by_r²SCAN+rVV10_at_250_C": {"equation": "O–H* + AlEt₃ → O–AlEt₂* + C₂H₆", "sort": "exchange of its Et with the face's O–H", "lengths_at_its_top_Å": {"O–H, parting": 1.09, "Al–C, parting": 2.11, "H–C, forming": 1.64, "Al–O, forming": 1.97}, "reaction_energy_with_the_by_product_in_the_gas_eV": {"r²SCAN+rVV10": -2.59, "rev-vdW-DF2": -2.34, "optB88-vdW": -2.59, "HSE06-D3(BJ)": -2.49, "ωB97M-V": -2.63, "spread": "0.29 eV (11%)"}, "desorption_barrier_of_the_by_product_eV": {"r²SCAN+rVV10": 0.3, "rev-vdW-DF2": 0.3, "optB88-vdW": 0.43, "HSE06-D3(BJ)": 0.34, "ωB97M-V": 0.34, "spread": "0.13 eV (43%)"}, "vibrations": "calculated and estimated", "log10_prefactor_per_second_at_250_C": 12.7}, "other_reactions": [{"equation": "O–[C₃H₉Si]* + AlEt₃ → O–AlEt₂* + [C₃H₉Si]Et, where the inhibitor's group is in square brackets", "r²SCAN+rVV10": {"reaction_energy_with_the_by_product_in_the_gas_eV": -1.1}}]}}, "comparison": {"about": "These are calculated steps on ideal slabs, and no forecast of whether or where a film grows, even where the methods agree. A rule that we built on such steps called 22 of 50 published cases of selective deposition rightly (44%), where always saying “no selectivity” gets 25. What follows comes from the same states as the rates above. The precursor's uptake is how often an empty site gains it for at least a second. Where the bound molecule stays that long, every collision is assumed to count, less any that a calculated saddle before that state turns back. Otherwise it's the collisions times the chance of its likeliest reaction that leaves its central atom there. It has a range where a product can fall back or carry that atom off, or where the whole molecule, if it ignored its neighbours, would fill most sites but leaves within a second, as the further step that uses that state up takes a second or no time. Where r²SCAN+rVV10 has a by-product leave within that second, its calculated exit is the further step, and gives no range. By our own criterion the inhibitor stays where a lone molecule takes the layer's form within 100 s at 100 Pa, and then can't return to the gas within a second. A form that loses an H to a metal, or an acidic one to a bare metallic nitride's N or a metal's adsorbed O (whose hop to the metal is assumed), stays instead unless it's over 0.2 eV uphill in free energy, with that H adsorbed or gone as H₂ at 0.1 Pa, and always where we lack the H's energy. The layer is then taken to be complete, unless heat removes one of its molecules, or takes one over the top of a scission on a metal (other than a β hydrogen's), within a second, which may only thin it, and the precursor then has no rate. Nor has it where a form that wouldn't last crosses such a top, or loses one of two fragments other than H, sooner than it returns to the gas. Otherwise, where no form stays the surface is taken to be clean, though a few molecules may still break there, and where only another form does, whose layer wasn't calculated, the precursor has no rate. A layer is full by our own cut-off on what a further molecule gains, and a missing molecule's site is as it was before the inhibitor came. Further bonds, cross-links and reactions of a molecule's leftover ligands are left out, and only a few sorts of loss were searched. A form that has given off a by-product is assumed not to return, though on a hydroxylated oxide it might, by taking a neighbouring OH's proton.", "the_inhibitor's_fate": {"Ru(0001)": {"note": "These leave out a possible way of decomposing, which wasn't searched.", "r²SCAN+rVV10": ["thins or decomposes", "thins or decomposes", "thins or decomposes"], "rev-vdW-DF2": ["thins or decomposes", "thins or decomposes", "thins or decomposes"], "optB88-vdW": ["thins or decomposes", "thins or decomposes", "thins or decomposes"]}, "SiO₂": {"r²SCAN+rVV10": ["stays", "stays", "is thinned by heat"], "rev-vdW-DF2": ["stays", "stays", "is thinned by heat"], "optB88-vdW": ["stays", "stays", "is thinned by heat"], "HSE06-D3(BJ)": ["stays", "stays", "is thinned by heat"], "ωB97M-V": ["stays", "stays", "is thinned by heat"]}}, "log10_of_the_precursor's_uptake_on_Ru(0001)_over_that_on_SiO₂": {"without the inhibitor": {"r²SCAN+rVV10": [0.0, 0.0, 0.0], "rev-vdW-DF2": [0.0, 0.0, 0.1], "optB88-vdW": [0.0, 0.0, 0.0], "spread": [0.0, 0.0, 0.1]}}, "at_250_C": {"the inhibitor": "By r²SCAN+rVV10, on Ru(0001) the inhibitor thins or decomposes, and on SiO₂ it stays. On Ru(0001) heat breaks up a better-held molecule of the layer in very roughly 10^-11 s (C₅H₁₄NSi* → CH₂* + C₄H₁₂NSi*, -0.7 eV), though its fragments may rejoin. What that leaves can differ from the calculated gap. On Ru(0001) H₂O removes a better-held molecule of the layer in about 10^1 s (C₅H₁₄NSi* + H₂O → SiMe₃(NMe₂) + OH*, +0.9 eV), which may only thin it, as it's crowded. What that leaves can differ from the calculated gap. On SiO₂ the inhibitor's own barrier is rough, as its top is no saddle. On SiO₂ heat removes a better-held molecule of the layer in very roughly 10^1 s (C₃H₉OSi* + H* → C₃H₁₀OSi, +2.2 eV), but that uses up the acidic H, and so only thins it. What that leaves can differ from the calculated gap. On SiO₂ one more molecule would still lower the free energy, by about 0.5 eV. On SiO₂ our full layer is denser than most measured trimethylsilyl layers on silica, so a real one may block far less.", "without the inhibitor": "By r²SCAN+rVV10, on Ru(0001) the precursor binds by 3.0 eV and stays, and is assumed to be taken up at every collision, which is an upper limit, as any barrier on its way in is left out. On SiO₂ the precursor is taken up by reacting (O–H* + AlEt₃ → O–AlEt₂* + C₂H₆), at about 10^4 s⁻¹. Its calculated uptake is within tenfold on the two by all 3 methods. It's over 1 s⁻¹ on both by all 3 methods."}}, "run_times": {"about": "Measured hours of all the calculations that this pair draws on, most of which other records share. A card is a GPU.", "programs": ["dft", "dft", "PET-MAD-S 1.6.0", "simple-dftd3 1.7"], "r²SCAN+rVV10": {"core_hours": 1909.48}, "rev-vdW-DF2": {"core_hours": 171.46}, "optB88-vdW": {"core_hours": 213.8}, "HSE06-D3(BJ)": {"core_hours": 61.74, "card_hours": 0.13}, "ωB97M-V": {"core_hours": 106.92, "card_hours": 0.24}, "searches, and other runs": {"core_hours": 533.27, "card_hours": 0.2}}}